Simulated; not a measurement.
{"formula": "Ca2BN2Cl", "space_group": "R-3m", "property": "relaxed structure and formation energy", "method": {"name": "r²SCAN", "program": "dft", "known_error": "On compounds other than oxides and halides in our tests, it missed measured formation enthalpies by 0.06 eV per atom and volumes by 1.6% on average. Its competing phases and elements may have used any of our builds. Put on one zero, their energies agreed within 0.13 meV per atom in nine of ten, but about one magnetic run in fifty ended in another state."}, "notes": ["A learned potential took the relaxation's first steps, and DFT finished it. No distortion of lower symmetry was looked for, except any that an order of spins or orbitals brings, so the crystal may be unstable against one.", "The hull is built from a list of measured and predicted phases of these elements, in the same method. Most of those were relaxed by a learned potential and then loosely by DFT, which in a few left the potential's cell as it was.", "The formation energy is relative to fcc Ca, α-rhombohedral B, N₂ molecules and Cl₂ molecules.", "The gap in r²SCAN is typically 20 to 30% too narrow, by our tests."], "values": {"formation_energy_eV_per_atom": -1.754, "energy_above_hull_meV_per_atom": 0, "cohesive_energy_eV_per_atom": 5.29, "band_gap_eV": 3.53, "gap_is_direct": false, "least_direct_gap_eV": 3.87, "density_g_per_cm3": 2.44, "volume_Å3_per_atom": 17.55, "magnetic_order": "none", "dimensions_of_bonding": 3, "is_polar": false, "nearest_neighbours_Å": {"B–N": 1.34, "Ca–N": 2.35, "Ca–Cl": 3.0}, "neighbours": {"Ca": "3 N at 2.35 Å and 3 Cl at 3.00 Å [CaN₃Cl₃ octahedron, angles 79 to 109°]", "B": "2 N at 1.34 Å (180° apart)", "N": "1 B at 1.34 Å and 3 Ca at 2.35 Å", "Cl": "6 Ca at 3.00 Å"}, "shortest_distances_of_other_pairs_Å": {"Ca–B": 3.08, "Ca–Ca": 3.82}, "lowest_mixture_of_other_formulas": [{"formula": "Ca3B2N4", "space_group": "Cmce", "share_of_atoms": 0.75, "formation_energy_eV_per_atom": -1.361, "structure_is_from": "the Materials Project"}, {"formula": "CaCl2", "space_group": "Pbcn", "share_of_atoms": 0.25, "formation_energy_eV_per_atom": -2.74, "structure_is_from": "the Materials Project"}], "energy_above_that_mixture_meV_per_atom": -48}, "measured": ["Measured on Ca2BN2Cl (Pnma): band gap 3.99 eV (powder, diffuse reflectance).", "Measured on Ca2(BN2)Cl (orthorhombic): density 2.5 g/cm³ (from X-ray cell).", "Measured on Ca2(BN2)Cl (orthorhombic): density 2.523 g/cm³ (from X-ray cell).", "Measured on Ca2BN2Cl (Pnma): volume 16.94 Å³/atom (diffraction)."], "structure": {"cell": {"a": 3.817, "c": 25.041}, "sites": [["Ca", "6c", 0, 0, 0.2477], ["B", "3a", 0, 0, 0], ["N", "6c", 0, 0, 0.0535], ["Cl", "3b", 0, 0, 0.5]], "relaxed_in": "r²SCAN", "before_relaxation": {"source": "a calculated one from the Open Quantum Materials Database", "space_group": "R-3m", "cell": {"a": 3.807, "c": 25.177}, "sites": [["Ca", "6c", 0, 0, 0.248], ["B", "3a", 0, 0, 0], ["N", "6c", 0, 0, 0.0534], ["Cl", "3b", 0, 0, 0.5]]}}, "notes_on_the_results": {"notes": ["Through its 3 N and 3 Cl, Ca shares edges with 9 Ca, and corners with 3 Ca (Ca–Cl–Ca 180°). That count leaves out B.", "Another structure of this formula, a measured one (COD 1511467) in space group Pnma, lies 3 meV per atom below the crystal, which counts as a tie, and its volume is about 3% smaller.", "No moments survive from a start with parallel spins.", "The band gap is indirect, from the zone-boundary point k = (0.5, 0, 0.5) to Γ. The least direct gap lies at Γ. Here k is in the reciprocal axes of the conventional cell."]}, "run_times": {"relaxation_and_ground_state": ["The learned potential PET-MAD, first guess at the structure, which DFT may not use (6 atoms): 15 s on 4 vCPUs (AMD EPYC).", "r²SCAN single point, 2 runs (6 atoms): 6 s (100 k-points, spin-polarised) and 7 s (432 k-points) on 4 vCPUs (Intel Xeon).", "r²SCAN relaxation (6 atoms, 100 k-points, 5 steps): 7 s on 4 vCPUs (Intel Xeon).", "r²SCAN single point with band energies, 2 runs (6 atoms, 100 k-points): 8 s (bands at 28 k-points) and 9 s (bands at 81 k-points) on 4 vCPUs (Intel Xeon).", "Together these used 3.5 vCPU-minutes."]}}